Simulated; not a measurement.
{"formula": "Mg7In", "space_group": "I4/mmm", "property": "surface energy and work function", "of": {"face": "(1 0 1)", "terminations": ["In, with Mg at 0.54 Å beneath it as cut", "Mg, with Mg at 0.56 Å, Mg at 1.10 Å, Mg at 1.63 Å, Mg at 2.17 Å, Mg at 2.71 Å and Mg at 3.27 Å beneath it as cut"]}, "method": {"name": "r²SCAN on a slab", "program": "dft", "known_error": "In our r²SCAN tests, work functions were 0.2 eV too low on average and up to 0.7 (37 faces of 16 crystals), and five elements' mean surface energies within 21% of measurement; compounds' are untested."}, "notes": ["The surface stress is rough: in our test on one face of a metal, it went from 0.8 to 1.9 N/m with the mesh and the thickness.", "The cut breaks 28.9 Mg–Mg (3.15 to 3.22 Å) and 14.5 Mg–In (3.15 to 3.16 Å) bonds per nm², for the two new faces together.", "The slab's two sides differ, so its energy and stress are their means, and any pair of numbers is in the order of the terminations.", "The slab is bare and stoichiometric. A learned potential (PET-OMat) chose its cut and starting positions, from which r²SCAN relaxed it, with its middle held. A reconstruction may have been missed, and no other thickness was tried."], "structure": {"cell": {"a": 4.467, "c": 18.014}, "sites": [["Mg", "2a", 0, 0, 0], ["Mg", "4e", 0, 0, 0.2481], ["Mg", "8g", 0, 0.5, 0.1234], ["In", "2b", 0, 0, 0.5]], "relaxed_in": "r²SCAN", "starting_structure": "a calculated one from the Alexandria database", "slab": {"atoms": 24, "thickness_A": 13.0, "surface_cell": {"a": 4.47, "b": 9.54, "gamma": 103.5}}}, "values": {"mean_surface_energy_J_per_m2": 0.85, "work_function_eV": [3.95, 3.62], "mean_tensile_surface_stress_averaged_over_directions_N_per_m": 0.4, "outer_atoms_move_out_from_slab_middle_A": [{"In": -0.2}, {"Mg": -0.16}]}, "ground_state": {"method": "r²SCAN", "program": "dft", "energy_above_hull_meV_per_atom": 10, "magnetic_order": "none"}, "notes_on_the_results": {"notes": ["Another cut of this face gives 0.83 J/m²."]}, "run_times": {"this_property": ["The learned potential PET-OMat, first guess at the structure, which DFT may not use (8 atoms): 8 s on 4 vCPUs (Intel Xeon).", "The learned potential PET-OMat, screening and relaxations of candidate slabs, 3 runs (at most 112 atoms): from 22 s (1 face) to 2.5 min (14 faces) on 16 vCPUs (AMD EPYC), summing to 3.6 min.", "r²SCAN relaxation in a fixed cell, 5 runs (cell with vacuum, 4 steps): from 16 s (16 atoms, 81 k-points) to 56 s (32 atoms, 36 k-points) on 16 vCPUs, summing to 3.0 min.", "r²SCAN single point, 7 runs: from 9 s (16 atoms, 169 k-points, cell with vacuum) to 63 s (32 atoms, 45 k-points, cell with vacuum) on 16 vCPUs, summing to 4.8 min.", "r²SCAN single point, 2 runs (8 atoms): 74 s (1,352 k-points) and 2.0 min (1,170 k-points) on 4 vCPUs (Intel Xeon).", "Together these used 3.3 vCPU-hours.", "These runs were for 5 cuts of its faces together."]}}